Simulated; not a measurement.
{"formula": "LiMoS2", "space_group": "P-1", "property": "band gap", "method": {"name": "HSE06, without phonons or spin–orbit coupling, but for the values that name the coupling", "program": "dft", "known_error": "In our tests on 150 semiconductors to which it gave 1 to 4 eV, HSE06 missed the measured gap by 0.3 eV on average, and was up to about 1 eV too narrow in ionic ones."}, "notes": ["Coordinates of k are in the reciprocal axes of the conventional cell."], "values": {"band_gap_eV": 1.63, "gap_type": "direct", "valence_top_at": "zone-boundary point k = (0.5, 0, 0)", "conduction_bottom_at": "zone-boundary point k = (0.5, 0, 0)", "least_direct_gap_eV": 1.63, "band_gap_with_spin_orbit_eV": 1.61}, "structure": {"cell": {"a": 6.261, "b": 6.646, "c": 6.774, "alpha": 61.05, "beta": 89.86, "gamma": 89.76}, "sites": [["Li", "2i", 0.0093, 0.4816, 0.2904], ["Li", "2i", 0.0209, 0.9903, 0.2596], ["Mo", "2i", 0.4965, 0.942, 0.808], ["Mo", "2i", 0.4999, 0.508, 0.7911], ["S", "2i", 0.2272, 0.6558, 0.931], ["S", "2i", 0.2545, 0.1817, 0.8958], ["S", "2i", 0.2804, 0.1535, 0.4294], ["S", "2i", 0.3, 0.678, 0.4091]], "relaxed_in": "r²SCAN", "starting_structure": "a calculated one from the Materials Project"}, "ground_state": {"method": "r²SCAN", "program": "dft", "energy_above_hull_meV_per_atom": 12, "band_gap_eV": 1.17, "magnetic_order": "none"}, "notes_on_the_results": {"notes": ["The conduction bands are as low at a point near k = (0.42, 0.54, 0.39), to within 0.01 eV.", "The gap with spin–orbit coupling is HSE06's, less the 0.02 eV that the coupling takes from the gap in r²SCAN on this structure."]}, "run_times": {"this_property": ["HSE06 single point with band energies (16 atoms, 64 k-points, bands at 3 k-points): 45 s on 16 vCPUs (AMD EPYC).", "r²SCAN+SOC single point with band energies (16 atoms, 48 k-points, with a search for the band edges over many further k-points): 17 s on 16 vCPUs (AMD EPYC).", "Together these used 17 vCPU-minutes.", "Of these, the runs added for a study of the band edges with spin–orbit coupling (methods run: r²SCAN+SOC) used 4.5 vCPU-minutes.", "A calculation may also rest on runs that weren't added for it."]}}